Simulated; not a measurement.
{"guest": "Ni", "face": "γ-TiAl(110)", "about": "Ni in place of Ti, from the face inwards. That bears on whether it gathers at the face of a growing film of TiAl, or is buried in it. The face was cut from the crystal with a = 2.81, c = 4.06 Å, with Al outermost. Its indices are those of the usual four-atom cell, whose a is √2 times that one. In r²SCAN+rVV10 a thinner clean slab has a lower magnetic state, which isn't used.", "method": "Plane-wave PAW DFT in VASP 6.6.1, with its usual datasets at 450 eV. rev-vdW-DF2 made the structures, from the proposals of the learned potential PET-MAD. RPBE, BEEF-vdW and r²SCAN+rVV10 are single points on those, with all lengths scaled to each one's own lattice. The face is an ideal one, in a small cell with no other defect, and energies are electronic unless they say otherwise. The slab is Al30Ti24, 11.2 Å thick with its lowest 18 atoms held, in a cell of 0.68 nm² by 24.7 Å. Its k-mesh is 3×3 for structures and 4×4 shifted for energies, which are extrapolated from a Gaussian smearing of 0.2 eV, and have a dipole correction. The slab's runs have no spin, and each state was tested for a magnet from one start in rev-vdW-DF2. Against rev-vdW-DF2's, lengths are +1.2% in RPBE, +0.4% in BEEF-vdW, +0.0% in r²SCAN+rVV10. The guest is counted from ferromagnetic solid Ni, and the atom that it replaces from solid Ti, which needn't be in equilibrium with this compound.", "search": "One Ti atom was replaced in each of 2 of its planes. At each site, PET-MAD relaxed 32 starts up to 1.5 Å off the site, and DFT the lowest one or two that stayed within 2.4 Å of it and left the other atoms on theirs. Any structure in which whole planes of the film had slid was set aside, even if lower, since these values are for the unfaulted film. The guest may be lower between the atoms, on top of the face, or where a neighbour has filled the site, none of which is sought here, and nor is any barrier.", "known_errors": ["Our check against measurements, mostly quoted ones, had only lone atoms in pure metals, with no halogen and only two on a lattice site. It added the interstitials' zero-point energies. For the deepest H's energy against the enthalpy of solution in the bulk, in 14 cases (H), rev-vdW-DF2 was off by a mean 0.11 eV (24% of their mean size), and by 21% in the changes between them, which met our mark. The first figure is 42% in RPBE, 52% in BEEF-vdW and 23% in r²SCAN+rVV10. For the face's state against the deepest, beside the enthalpy of segregation, in 15 cases (C, S, Si and H), rev-vdW-DF2 was off by a mean 0.29 eV (23% of their mean size), and by 56% in the changes between them, which missed our mark. The first figure is 25% in RPBE, 25% in BEEF-vdW and 30% in r²SCAN+rVV10. Those on a lattice site were off by 0.70 eV (50%) and 0.75 eV (79%), against measurements that we had marked beforehand as weak.", "In random samples, the differences between a case's states and tops moved by a mean 0.01 eV (1% of their mean size) and at most 0.10 eV, in 174 cases, with two more k-points each way in rev-vdW-DF2. Lone atoms' formation energies then moved by a mean 0.01 eV (1% of their mean size) and at most 0.14 eV, in 171 cases. The Bader charges' grid wasn't tested.", "Our DFT code, a second code with its own datasets, differed on the energies between states and tops by a mean 0.02 eV (1% of their mean size) and at most 0.14 eV, in 122 cases, and in r²SCAN+rVV10 by a mean 0.02 eV (1% of their mean size) and at most 0.15 eV, in 122 cases. It didn't repeat the formation energies.", "On lattice sites, a larger slab moved those differences in rev-vdW-DF2 by a mean 0.11 eV (13% of their mean size) and at most 0.53 eV, in 18 cases, and the formation energies by a mean 0.09 eV (5% of their mean size) and at most 0.59 eV, in 20 cases.", "Between the atoms, a larger slab moved those differences in rev-vdW-DF2 by a mean 0.08 eV (4% of their mean size) and at most 0.37 eV, in 9 cases, and the formation energies by a mean 0.05 eV (4% of their mean size) and at most 0.20 eV, in 9 cases.", "With three times the starts, on the same potential, 1 of 119 states and 1 of 15 tops were new or over 0.05 eV lower."], "sites": [{"site_under_the_outermost_atoms_Å": 1.3, "the_guest_lies": "in the site", "formation_energy_eV": {"rev-vdW-DF2": 0.16, "RPBE": 0.12, "BEEF-vdW": 0.12, "r²SCAN+rVV10": 0.34, "range": "0.22 eV, 119% of their mean size", "signs": "agree"}, "energy_over_that_at_4.2_Å_eV": {"rev-vdW-DF2": -0.09, "RPBE": -0.07, "BEEF-vdW": -0.09, "r²SCAN+rVV10": -0.07, "range": "0.02 eV, of values near zero", "signs": "agree"}, "in_rev-vdW-DF2": {"move_off_the_site_Å": 0.04, "height_over_the_clean_face's_outermost_atoms_Å": -1.28, "nearest_neighbours_Å": {"Al": [2.61, 2.61, 2.64, 2.64, 2.84, 2.84, 2.86, 2.86], "Ti": [2.77, 2.8, 2.8]}, "bader_charge_e": -1.22, "largest_move_of_a_film_atom_Å": 0.18, "it_and_its_neighbours_Å": "Ni 0.00 0.00 -1.28; Al -2.22 0.62 -0.06; Al 2.22 -0.62 -0.06; Al 1.37 1.90 -0.07; Al -1.37 -1.90 -0.07; Ti 0.00 0.00 -4.05; Ti 0.92 -2.64 -1.45; Ti -0.92 2.64 -1.45; Al 2.36 -0.65 -2.73; Al -2.36 0.65 -2.73; Al 1.47 1.98 -2.73; Al -1.47 -1.98 -2.73"}}, {"site_under_the_outermost_atoms_Å": 4.2, "the_guest_lies": "in the site", "formation_energy_eV": {"rev-vdW-DF2": 0.25, "RPBE": 0.19, "BEEF-vdW": 0.21, "r²SCAN+rVV10": 0.41, "range": "0.22 eV, 83% of their mean size", "signs": "agree"}, "in_rev-vdW-DF2": {"move_off_the_site_Å": 0.05, "height_over_the_clean_face's_outermost_atoms_Å": -4.11, "nearest_neighbours_Å": {"Ti": [2.73, 2.76, 2.77, 2.79], "Al": [2.74, 2.74, 2.75, 2.75, 2.8, 2.81, 2.81, 2.81]}, "bader_charge_e": -1.05, "largest_move_of_a_film_atom_Å": 0.12, "it_and_its_neighbours_Å": "Ni 0.00 0.00 -4.11; Ti 0.00 0.00 -1.37; Al -2.33 0.64 -2.80; Al 2.32 -0.65 -2.80; Al 1.43 1.95 -2.80; Al -1.43 -1.96 -2.81; Ti -0.92 2.60 -4.18; Ti 0.92 -2.61 -4.18; Ti 0.00 -0.01 -6.90; Al -2.33 0.64 -5.54; Al 1.44 1.95 -5.52; Al 2.33 -0.65 -5.54; Al -1.44 -1.96 -5.52"}}], "run_times": ["rev-vdW-DF2 single points on a crystal at several volumes in VASP, 3 runs (1 to 2 atoms): 267 to 539 s each on 16 vCPUs (AMD EPYC, Intel Xeon).", "RPBE single points on a crystal at several volumes in VASP, 3 runs (1 to 2 atoms): 41 to 63 s each on 16 vCPUs (AMD EPYC).", "BEEF-vdW single points on a crystal at several volumes in VASP, 3 runs (1 to 2 atoms): 256 to 542 s each on 16 vCPUs (AMD EPYC, Intel Xeon).", "r²SCAN+rVV10 single points on a crystal at several volumes in VASP, 3 runs (1 to 2 atoms): 106 to 160 s each on 16 vCPUs (AMD EPYC).", "a search with the learned potential PET-MAD, 3 runs (54 atoms): 42 to 56 s each on 16 vCPUs (AMD EPYC, Intel Xeon).", "rev-vdW-DF2 relaxation of a slab in VASP, with the learned potential PET-MAD choosing the steps, 4 runs (54 atoms): 527 to 722 s each on 16 vCPUs (AMD EPYC, Intel Xeon).", "rev-vdW-DF2 single point on a slab in VASP, with Bader's charges by critic2, 3 runs (54 atoms): 429 to 1,896 s each on 16 vCPUs (AMD EPYC).", "RPBE, BEEF-vdW and r²SCAN+rVV10 single points on a slab in VASP, 3 runs (54 atoms): 1,602 to 3,355 s each on 16 vCPUs (AMD EPYC).", "rev-vdW-DF2 test for spin in VASP, 3 runs (54 atoms): 1,050 to 1,442 s each on 16 vCPUs (AMD EPYC, Intel Xeon)."]}